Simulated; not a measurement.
{"material": "Pt2CuIn", "structure_type": "space group P4/mmm", "space_group": "P4/mmm (123)", "method": "Plane-wave PAW DFT, on a perfect, fully ordered crystal. r²SCAN, PBEsol and RPBE each relaxed it at 0 K within its space group, and searched its primitive cell for a lower electronic or magnetic state. Each keeps its own lattice. The main method is r²SCAN, whose lattice and moments any further method takes, with no such search. Spin–orbit coupling is left out unless it's named. Each film or square line is a flawless single crystal at 295 K, with the bulk's bands, and with walls that are assumed to scatter every electron diffusely. Grain boundaries, liners, surface states and confinement are left out, so the narrowest widths only show that model's limit. It's solved in the relaxation-time approximation, in which each state takes the transport time of the nearest patch of the Fermi surface in the bulk's full Boltzmann solution for scattering by phonons. A mean is over 192 evenly spread orientations, as for long grains in series.", "lab_check": "This model passed its lab check on elemental metals' films. With diffuse faces the main method differed from 16 measured rises in resistivity of thin single-crystal films, of 6 elemental metals and nearly all from one laboratory, by 39% on average (12 too low), where our limit for passing is 50%, and gave about half of the one magnet's. It differed from 12 less certain values by a factor of 1.5 on average. An earlier study of this model missed a stricter limit on more films. Lines are unchecked. No compound has a firm check.", "conventional_cell_by_method": {"r²SCAN": {"a_A": 4.0411, "c_A": 3.7763}, "PBEsol": {"a_A": 4.0095, "c_A": 3.7749}, "RPBE": {"a_A": 4.107, "c_A": 3.8536}}, "primitive_cell_in_r²SCAN": {"vectors_A": [[4.0411, 0.0, 0.0], [0.0, 4.0411, 0.0], [0.0, 0.0, 3.7763]], "fractional_sites": [["Pt", 0.0, 0.5, 0.5], ["Pt", 0.5, 0.0, 0.5], ["Cu", 0.0, 0.0, 0.0], ["In", 0.5, 0.5, 0.0]]}, "largest_difference_from_a_fuller_solution_on_the_Cartesian_axes_at_5_to_20_nm_percent": {"r²SCAN": 1.0, "PBEsol": 0.8, "RPBE": 0.9, "r²SCAN with spin–orbit coupling": 0.5}, "widths_nm": [2, 3, 4, 5, 7, 10, 15, 20, 30, 50], "mean_resistivity_uohm_cm": {"r²SCAN": {"bulk": 7.65, "film": [39.0, 29.9, 25.1, 22.0, 18.3, 15.3, 12.9, 11.6, 10.2, 9.16], "line": [85.4, 60.0, 47.1, 39.4, 30.4, 23.6, 18.3, 15.5, 12.8, 10.6]}, "PBEsol": {"bulk": 7.68, "film": [39.2, 30.1, 25.2, 22.1, 18.4, 15.4, 12.9, 11.6, 10.3, 9.19], "line": [85.9, 60.3, 47.4, 39.6, 30.6, 23.8, 18.4, 15.6, 12.9, 10.7]}, "RPBE": {"bulk": 9.46, "film": [43.4, 33.5, 28.3, 24.9, 20.9, 17.7, 15.0, 13.6, 12.2, 11.0], "line": [91.9, 64.9, 51.3, 43.1, 33.6, 26.3, 20.6, 17.7, 14.9, 12.6]}, "r²SCAN with spin–orbit coupling": {"bulk": 8.73, "film": [42.2, 32.4, 27.2, 24.0, 20.0, 16.8, 14.2, 12.9, 11.4, 10.3], "line": [90.3, 63.7, 50.2, 42.0, 32.6, 25.5, 19.8, 17.0, 14.1, 11.8]}}, "least_and_most_of_the_orientations_tried_in_r²SCAN_uohm_cm": {"film": {"5 nm": [12.7, 26.8], "10 nm": [9.34, 18.3], "20 nm": [7.38, 13.8]}, "line": {"5 nm": [23.1, 46.9], "10 nm": [14.3, 27.9], "20 nm": [9.73, 18.4]}}, "by_top_face_in_r²SCAN_uohm_cm": {"(001), with the current along [100]": {"film": {"5 nm": 24.6, "10 nm": 17.9, "20 nm": 13.8}, "line": {"5 nm": 42.0, "10 nm": 26.2, "20 nm": 17.7}}, "(001), with the current at right angles to [100]": {"film": {"5 nm": 24.6, "10 nm": 17.9, "20 nm": 13.8}, "line": {"5 nm": 42.0, "10 nm": 26.2, "20 nm": 17.7}}, "(100), with the current along [001]": {"film": {"5 nm": 14.3, "10 nm": 10.1, "20 nm": 7.65}, "line": {"5 nm": 23.2, "10 nm": 14.4, "20 nm": 9.82}}, "(100), with the current at right angles to [001]": {"film": {"5 nm": 23.3, "10 nm": 16.7, "20 nm": 12.9}, "line": {"5 nm": 42.0, "10 nm": 26.2, "20 nm": 17.7}}, "(110), with the current along [001]": {"film": {"5 nm": 12.7, "10 nm": 9.34, "20 nm": 7.38}, "line": {"5 nm": 23.1, "10 nm": 14.3, "20 nm": 9.73}}, "(110), with the current at right angles to [001]": {"film": {"5 nm": 24.9, "10 nm": 17.5, "20 nm": 13.3}, "line": {"5 nm": 45.3, "10 nm": 27.6, "20 nm": 18.3}}, "(101), with the current along [010]": {"film": {"5 nm": 25.5, "10 nm": 17.9, "20 nm": 13.5}, "line": {"5 nm": 42.2, "10 nm": 26.3, "20 nm": 17.8}}, "(101), with the current at right angles to [010]": {"film": {"5 nm": 23.7, "10 nm": 15.8, "20 nm": 11.5}, "line": {"5 nm": 37.8, "10 nm": 22.4, "20 nm": 14.6}}, "(111), with the current along [10-1]": {"film": {"5 nm": 21.2, "10 nm": 14.6, "20 nm": 11.0}, "line": {"5 nm": 37.9, "10 nm": 22.4, "20 nm": 14.6}}, "(111), with the current at right angles to [10-1]": {"film": {"5 nm": 24.0, "10 nm": 16.8, "20 nm": 12.6}, "line": {"5 nm": 43.1, "10 nm": 25.9, "20 nm": 17.0}}}, "mean_resistivity_of_a_10_nm_line": {"range_across_methods_as_percent_of_their_mean": 11.0, "over_copper's_in_the_same_functional": {"r²SCAN": 2.91, "PBEsol": 2.96, "RPBE": 3.03, "r²SCAN with spin–orbit coupling": 3.14}}, "mean_resistivity_of_a_5_nm_line": {"range_across_methods_as_percent_of_their_mean": 9.0, "over_copper's_in_the_same_functional": {"r²SCAN": 2.71, "PBEsol": 2.76, "RPBE": 2.79, "r²SCAN with spin–orbit coupling": 2.9}}, "run_times": ["r²SCAN relaxation of the crystal, with a search for lower electronic states, in the DFT code (4 atoms): 52 s on 32 vCPUs (AMD EPYC).", "PBEsol relaxation of the crystal, with a search for lower electronic states, in the DFT code (4 atoms): 30 s on 32 vCPUs (AMD EPYC).", "RPBE relaxation of the crystal, with a search for lower electronic states, in the DFT code (4 atoms): 32 s on 32 vCPUs (AMD EPYC).", "r²SCAN phonons and phonon-limited resistivity, in the DFT code (4 atoms): 1,998 s on 32 vCPUs (Intel Xeon).", "PBEsol phonons and phonon-limited resistivity, in the DFT code (4 atoms): 644 s on 32 vCPUs (AMD EPYC 9755).", "RPBE phonons and phonon-limited resistivity, in the DFT code (4 atoms): 246 s on 32 vCPUs (AMD EPYC).", "r²SCAN with spin–orbit coupling phonons and phonon-limited resistivity, in the DFT code (4 atoms): 15,095 s on 32 vCPUs (AMD EPYC 9755)."]}